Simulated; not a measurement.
{"formula": "BaY2Mo4O16", "space_group": "C2/c", "property": "refractive index and optical absorption", "method": {"name": "r²SCAN by independent particles, moved to HSE06's gap, without excitons, local fields, phonons or spin–orbit coupling", "program": "dft", "known_error": "In our tests on 54 crystals with direct gaps over 1.2 eV, it missed the refractive index measured below the gap by 3% on average, while Abbe numbers were about a quarter too high, and absorption near the edge was often only half the measured."}, "notes": ["The onsets share the error of HSE06's gap. In our tests on 35 oxides of early transition metals to which it gave over 4 eV, HSE06's gap was always wider than the measured one, mostly an edge of absorption, by 1.0 eV on average.", "The remaining notes are on the crystal's structure and ground state.", "In a wide-gap oxide of Ti, V, Nb, Ta, Mo or W, the gap in r²SCAN is typically 0 to 15% below the measured edge of absorption, by our tests."], "values": {"refractive_index_at_long_wavelengths": 2.08, "electronic_permittivity": 4.31, "refractive_index_at_589_nm": 2.13, "refractive_index_at_589_nm_by_polarisation": {"along b": 2.12, "at 42° from a": 2.13, "at 44° from c": 2.14}, "birefringence_at_long_wavelengths": 0.023, "birefringence_at_589_nm": 0.025, "abbe_number": 28, "onset_of_direct_absorption_at_1_per_μm_eV": 4.88, "onset_above_band_gap_eV": 0.14, "onset_of_direct_absorption_at_10_per_μm_eV": 5.09, "direct_absorption_at_589_nm_per_μm": 0, "efficiency_of_an_ideal_solar_cell_0.5_μm_thick_by_direct_absorption_percent": 0.0}, "structure": {"cell": {"a": 5.221, "b": 12.543, "c": 19.461, "beta": 91.94}, "sites": [["Ba", "4e", 0, 0.0325, 0.25], ["Y", "8f", 0.0026, 0.148, 0.4682], ["Mo", "8f", 0.0017, 0.2573, 0.8528], ["Mo", "8f", 0.013, 0.441, 0.0907], ["O", "8f", 0.1221, 0.4168, 0.3319], ["O", "8f", 0.1311, 0.1361, 0.828], ["O", "8f", 0.1601, 0.3301, 0.0439], ["O", "8f", 0.1718, 0.2387, 0.567], ["O", "8f", 0.2077, 0.3028, 0.7109], ["O", "8f", 0.229, 0.4514, 0.6024], ["O", "8f", 0.238, 0.1508, 0.1323], ["O", "8f", 0.2435, 0.0175, 0.535]], "relaxed_in": "r²SCAN", "starting_structure": "a calculated one from the Materials Project"}, "ground_state": {"method": "r²SCAN", "program": "dft", "energy_above_hull_meV_per_atom": 0, "magnetic_order": "none"}, "notes_on_the_results": {"notes": ["Every transition is moved up by 1.07 eV, which makes the least direct gap 4.75 eV, as in HSE06. That is also its band gap.", "The transition across r²SCAN's least direct gap, at Γ, is forbidden or nearly so: its Kane energy 2|p|²/m is under 0.01 eV. The first transition at that point whose mean Kane energy is 1 eV or more lies 0.79 eV higher.", "The polarisations' onsets lie close together: their spread, from where one reaches 1 per μm to where all do, is 0.03 eV.", "Up to 12 eV, the mean ε₂, smoothed by 0.1 eV, has peaks of 5.8 at 5.9 eV and 6.6 at 9.2 eV."]}, "run_times": {"this_property": ["HSE06 single point with band energies (46 atoms, 12 k-points, bands at 5 k-points): 68 s on 16 vCPUs (Intel Xeon).", "r²SCAN single point with independent-particle optics (46 atoms, 40 k-points, 20-point k-mesh for the optics, 390 bands, k·p interpolation between the k-points): 2.9 min on 16 vCPUs (Intel Xeon).", "r²SCAN single point with independent-particle optics (46 atoms, 40 k-points, 1 k-point for the optics, 149 empty bands): 64 s on 16 vCPUs (Intel Xeon).", "Together these used 81 vCPU-minutes."]}}